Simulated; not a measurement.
{"formula": "CaZrS3", "space_group": "Pnma", "property": "point defect", "of": {"defect": "interstitial Zr"}, "method": {"name": "DD-RSH-CAM supercell at one k-point, with the atoms held where r²SCAN left them after a search in PBEsol, and corrected for its size", "program": "VASP 6.6.1, with our DFT code for the band gap and the permittivities, our DFT code for the search for higher spins, and pydefect 0.10.1 for the correction"}, "notes": ["Charges from +4 to 0 were calculated, in a supercell of 60 atoms whose images lie 9.6 Å apart. There, at one mean-value k-point, away from Γ, VASP relaxed 13 defect structures with PBEsol, and then, with r²SCAN, the best at each charge that the defect held. A relaxation stops, often at its first step in the second functional, once it is predicted to gain under 4 meV more in the first or 8 meV in the second, and that gain is counted. One that runs out of steps may have up to 50 meV left. The size correction (after Kumagai and Oba) uses a static permittivity of 45 to 46 by axis.", "VASP then ran DD-RSH-CAM on six of the defect's structures and on the perfect cell, with the atoms held. Those are the states that were stable in r²SCAN or might become so, with any other spin that lay lowest in PBEsol but that neither of the two could hold, and the hybrid hasn't tested any other charge. The valence-band top is the perfect cell's highest level, moved by r²SCAN's step from its k-point to the true top, and the gap of 2.2 eV is DD-RSH-CAM's by our DFT code. DD-RSH-CAM's share of exact exchange falls from 100% at short range to 12% at long range, which is the inverse of the crystal's electronic permittivity, and is half way between at 0.4 Å. Where a band edge is made of d levels whose shell isn't full, DD-RSH-CAM's gap can be far too wide: by 1 to 3 eV in the monoxides from MnO to NiO (Liu et al., 2020, J. Phys.: Condens. Matter 32, 015502). In our tests it is 0.7 eV too wide in TiO₂, whose shell is empty, and in LiCoO₂, whose cobalt has no moment, it is 6.5 eV where HSE06 gives 4.2.", "Where Zr has a partly filled d or f shell, its levels are less sure, since its structures and spins come from semilocal functionals, and a hybrid too can misplace such a shell.", "The remaining notes are on the crystal's structure and ground state.", "The gap in r²SCAN is typically 20 to 30% too narrow, by our tests."], "caution": "Some of these results are doubtful; see the notes after them.", "values": {"host_band_gap_eV": 2.22, "stable_charges": [4, 3, 2, 1, 0], "further_charges_may_be_stable": true, "transition_levels": [{"charges": "+4/+3", "above_valence_band_eV": 1.61, "below_conduction_band_eV": 0.61}, {"charges": "+3/+2", "above_valence_band_eV": 1.81, "below_conduction_band_eV": 0.41}, {"charges": "+2/+1", "above_valence_band_eV": 2.02, "below_conduction_band_eV": 0.2}, {"charges": "+1/0", "above_valence_band_eV": null, "below_conduction_band_eV": null}]}, "structure": {"cell": {"a": 7.056, "b": 9.623, "c": 6.556}, "sites": [["Ca", "4c", 0.0921, 0.25, 0.4671], ["Zr", "4a", 0, 0, 0], ["S", "4c", 0.4648, 0.25, 0.6253], ["S", "8d", 0.1904, 0.5635, 0.683]], "relaxed_in": "r²SCAN", "starting_structure": "a calculated one from the Materials Project"}, "ground_state": {"method": "r²SCAN", "program": "our DFT code", "energy_above_hull_meV_per_atom": 29, "magnetic_order": "none"}, "notes_on_the_results": {"notes": ["As the Fermi level rises through the gap, the defect's charge goes from +4 to +3, then +2, then +1, then 0. (+4/+3) lies 1.61 eV above the valence-band top and 0.61 eV below the conduction-band bottom. (+3/+2) lies 1.81 eV above the valence-band top and 0.41 eV below the conduction-band bottom. (+2/+1) lies 2.02 eV above the valence-band top and 0.20 eV below the conduction-band bottom. (+1/0) isn't settled: at a charge of 0, a further electron may well be held like the one before it, but this method can't show by how much. It isn't known whether the defect can turn negative.", "Counting from the valence-band top, the study from r²SCAN's energies, in HSE06's gap of 2.0 eV, has (+4/+3) at 1.45 eV; (+3/+2) unsettled at 1.69 eV; (+2/+1) at 1.89 eV; (+1/0) not settled. That puts (+4/+3) 0.58 eV and (+2/+1) 0.14 eV below HSE06's conduction-band bottom. That study's energy at a charge of +3 isn't plain r²SCAN's, whose self-interaction tends to spread a carrier. The trapped electron's energy is taken from its orbital, as calculated in the same structure without that carrier.", "At a charge of +4, it has 4 S at 2.35 to 2.54 Å, and one Ca atom has moved 0.8 Å away from it. At a charge of +3, with one unpaired electron and 79% of the atoms' spin on two Zr, it has 5 S at 2.39 to 2.85 Å, and one Ca atom has moved 0.7 Å away from it. At a charge of +2, with two unpaired electrons and 80% of the atoms' spin on three Zr, it has 5 S at 2.42 to 2.94 Å, and one Ca atom has moved 0.7 Å away from it. At a charge of +1, with one unpaired electron and 71% of the atoms' spin on two Zr, it has 5 S at 2.45 to 2.84 Å, and one Ca atom has moved 0.7 Å away from it.", "Where a closed shell's last filled and first empty orbitals lay close in energy and were at least partly localised, our DFT code relaxed it in r²SCAN both without spin and as a triplet. For the charge of 0, where they lay 0.24 eV apart, the triplet puts an electron into the conduction band, and so isn't counted as a state of the defect; its total energy is 0.05 eV higher than the closed shell's. With the true, wider gap the defect might hold such a triplet, so the spin at 0 is unsure in r²SCAN. Our DFT code then ran DD-RSH-CAM on both spins, each held at its own structure in r²SCAN. In DD-RSH-CAM the triplet at 0 puts a carrier into a band. At the closed shell's structure instead, the triplet puts a carrier into a band. No state with opposed spins and no net moment was sought.", "With self-interaction taken out, the study in r²SCAN traps an electron 0.58 eV from the conduction-band bottom, at a charge of +3. Methods can differ by half an eV or more on such a carrier, even on one structure.", "These further numbers aren't settled. By DD-RSH-CAM's own states, at +4, +3, +2, +1 and 0, (+1/0) lies 0.07 eV inside the conduction band.", "Each charge's spin was chosen at a k-point that splits degenerate levels, and in PBEsol unless another came close there or a triplet was run as above, so a higher one may be the true one. Only its likeliest places were calculated, so a lower one may have been missed. Only the nearest neighbours are listed, so longer bonds may be left out.", "In r²SCAN another spin lay about as low at a charge of +2. The hybrid may not have been run with that spin, so such a charge may be more stable than it seems here.", "The charges +3 and +2 are stable by 0.10 eV at most, which is within this method's error, so they may not all be stable."], "on_the_method": {"known_error": "This sort of defect wasn't checked systematically, but donors' levels deeper than 0.1 eV were 0.4 eV from measured ones on average, and anion vacancies' 0.2 eV."}}, "run_times": {"this_property": ["Our DFT code, r²SCAN DFPT permittivity and Born charges with their ground state (20 atoms, 36 k-points, 210-point k-mesh for the density and further k-points of its own for the field's response): 2.0 min on 16 vCPUs (AMD EPYC).", "Our DFT code, RPA@r²SCAN dielectric matrix at one q-point with its ground state (20 atoms, 2 k-points, 1,857 empty bands, 150 eV screening cutoff): 66 s on 16 vCPUs (AMD EPYC).", "Our DFT code, DD-RSH-CAM single point (20 atoms, 24 k-points): 2.4 min on 16 vCPUs (AMD EPYC).", "Our DFT code, DD-RSH-CAM's screened stand-in single point with band energies (20 atoms, 24 k-points, bands at 5 k-points): 3.1 min on 16 vCPUs (AMD EPYC).", "Our DFT code, r²SCAN single point (20 atoms, 24 k-points): 12 s on 4 vCPUs (AMD EPYC).", "Our DFT code, HSE06 single point with band energies (20 atoms, 24 k-points, bands at 5 k-points): 3.0 min on 16 vCPUs (AMD EPYC).", "Our DFT code, r²SCAN single point with band energies (20 atoms, 54 k-points, bands at 4 k-points): 20 s on 4 vCPUs (AMD EPYC).", "Our DFT code, r²SCAN DFPT Γ-point phonons, permittivity and Born charges with their ground state (20 atoms, 36 k-points, 210-point k-mesh for the density and further k-points of its own for the field's response): 2.6 min on 16 vCPUs (AMD EPYC).", "pydefect, finite-size charge corrections, 26 runs: 2 to 4 s each on 4 vCPUs, summing to 57 s.", "Our DFT code, r²SCAN relaxation of a supercell's atoms, to compare its spins, 2 runs (61 atoms, 1 k-point): 78 s (3 steps) and 3.9 min (spin-polarised, 4 steps) on 4 vCPUs (Intel Xeon).", "Our DFT code, DD-RSH-CAM single point of a supercell, to compare its spins, 3 runs (61 atoms, 1 k-point): from 4.7 min to 9.8 min (spin-polarised) on 4 vCPUs (Intel Xeon), summing to 21 min.", "Its runs, timed or not, include those on the perfect crystal, and the semilocal search for the defect's structures."]}}